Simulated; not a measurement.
{"formula": "Cu2GaAlO4", "space_group": "P-3m1", "property": "orbital make-up of the electronic states", "method": {"name": "r²SCAN, with Löwdin's projections of the states", "program": "our DFT code", "known_error": "In our tests on 61 crystals, our DFT code and VASP agreed within 0.05 eV on a centre and 1 point on a share nine times in ten, but another choice of orbitals often changes a share by 10 to 60% of itself, and typically moves a centre by 0.1 eV, or by 0.3 for an early metal's d and 0.7 for a metal's p."}, "notes": ["Our DFT code projects the states on free atoms' orbitals, made orthogonal by Löwdin's method, and our own script averages over energy, so counts and shares are approximate.", "A shell's centre is the mean energy of the middle 80% of its filled states, over all its element's atoms, and its marks are the means around their 10% and 90% points. Its count includes its share of the bonds, so a formally empty shell has one too.", "What a shell has below the lowest energy that is counted, as in the 2s bands of N, O and F, is left out, so its count can be short.", "Energies are from the valence-band top, and states are counted down to −12 eV, or −17 for Ga 4s. A shell may have gaps between its marks, so its centre is a mean and needn't be a level. Weight in a distant band can pull a mark far out, and the centre too.", "The shares of the highest filled and the lowest empty state are means over any states that are degenerate with them. Those within 0.3 eV can differ, since a flatter band nearby can outweigh that state.", "The remaining notes are on the crystal's structure and ground state.", "r²SCAN binds monovalent Cu in oxides too weakly against divalent Cu and the metal, by about 0.1 eV for each Cu atom in our test against measurement. So it makes Cu₂O unstable against CuO and Cu, though the real one is stable.", "r²SCAN puts Cu's and Ag's filled d levels too high, so such a compound's gap is typically 0.8 to 1.5 eV too narrow, and can close."], "caution": "Some of these results are doubtful; see the notes after them.", "values": {"filled_shells": {"Cu 3d": {"electrons_per_atom": 9.6, "centre_eV": -1.63, "lower_mark_eV": -3.5, "upper_mark_eV": -0.8}, "Ga 4s": {"electrons_per_atom": 0.5, "centre_eV": -7.74, "lower_mark_eV": -8.3, "upper_mark_eV": -4.2}, "Ga 4p": {"electrons_per_atom": 0.7, "centre_eV": -5.73, "lower_mark_eV": -7.5, "upper_mark_eV": -3.0}, "Al 3p": {"electrons_per_atom": 0.7, "centre_eV": -5.87, "lower_mark_eV": -7.4, "upper_mark_eV": -3.1}, "O 2p": {"electrons_per_atom": 5.1, "centre_eV": -5.01, "lower_mark_eV": -7.7, "upper_mark_eV": -2.6}}, "shares_within_0.3_eV_of_the_valence_band_top_percent": {"Cu 3d": 74, "O 2p": 15, "the rest": 11}, "shares_within_0.3_eV_of_the_conduction_band_bottom_percent": {"Cu 3d": 28, "Ga 4s": 12, "O 2p": 8, "Ga 4p": 1, "the rest": 51}, "shares_of_the_highest_filled_state_percent": {"Cu 3d": 73, "O 2p": 18, "the rest": 9}, "shares_of_the_lowest_empty_state_percent": {"Cu 3d": 30, "Ga 4s": 14, "O 2p": 4, "the rest": 52}}, "structure": {"cell": {"a": 2.905, "c": 11.375}, "sites": [["Cu", "2d", "1/3", "2/3", 0.2534], ["Ga", "1a", 0, 0, 0], ["Al", "1b", 0, 0, 0.5], ["O", "2d", "1/3", "2/3", 0.0905], ["O", "2d", "1/3", "2/3", 0.4167]], "relaxed_in": "r²SCAN", "starting_structure": "a calculated one from the Open Quantum Materials Database"}, "ground_state": {"method": "r²SCAN", "program": "our DFT code", "energy_above_hull_meV_per_atom": 9, "magnetic_order": "none"}, "notes_on_the_results": {"notes": ["The rest of the states lies in shells that aren't named, such as most elements' outer s, or in no orbital, as between the atoms. At the conduction-band bottom it is so large that the named shells are a poor description. Most metals' empty p shells aren't projected on, so their neighbours' counts and shares take in part of that weight."]}, "run_times": {"this_property": ["Our DFT code, r²SCAN single point with density of states (8 atoms, 300 k-points, 2,420-point k-mesh for the density of states): 6 s on 16 vCPUs (AMD EPYC)."]}}